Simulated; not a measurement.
{"reaction": "SbF2 → SbF + F", "what": "Loss of F from antimony difluoride as a radical, in the gas", "about": "Each species is calculated as one uncharged molecule in vacuum, in its lowest form found, whatever its form in a real solid, liquid or vapour. Molecules are chosen to fill series, and some have never been made.", "series": ["Loss of F from MF2 as a radical, in the gas", "Loss of X from SbX2 as a radical, in the gas", "Loss of F from SbFₙ as a radical, in the gas"], "method": {"program": "The DFT code, in Gaussian basis sets, with all electrons and scalar relativity (X2C).", "structures": "Shapes, conformers and spins were searched with the learned potential OrbMol-v2. The lowest few of each spin were then relaxed in PBE0-D3(BJ), which also gave the harmonic vibrations. That used x2c-TZVPPall on C and H, and the energies' basis on other atoms.", "energies": "Single points on those structures, each with a search for lower electronic states, in x2c-TZVPPall (quadruple zeta from K on) with added diffuse functions, and with no counterpoise correction. Open shells are unrestricted, and so is a singlet where that lowers it. Each species has the spin that is lowest in ωB97M-V, which is the main method. ωB97M(2) is a double hybrid.", "CCSD(T)": "On restricted Hartree–Fock orbitals, in x2c-TZVPPall, plus MP2's change on going to x2c-QZVPPall with added diffuse functions. Hf to Hg instead have cc-pwCVTZ-PP and cc-pwCVQZ-PP, with core potentials. The valence is correlated, with any shells just under it, and the rest is frozen. It isn't extrapolated to a complete basis.", "thermal_terms": "An ideal gas at 1 bar, of rigid rotors with PBE0-D3(BJ)'s unscaled harmonic vibrations. The entropy of modes under about 100 cm⁻¹ is damped by Grimme's formula. Only one conformer counts, so entropies and free energies of floppy molecules are rough. All the methods share these terms, and the spin–orbit shift.", "charges_and_bond_orders": "Intrinsic charges and spin populations come from the DFT code's own form of intrinsic atomic orbitals, and bond orders are Wiberg–Mayer indices in similar orbitals.", "spin_orbit_coupling": "Its shift is that of self-consistent two-component PBE0, in a triple-zeta basis with spin–orbit core potentials on heavy atoms. A light degenerate radical has its first-order lowering instead, and a free F, Cl or Br atom has its hydride's shift plus that lowering (an atom's from the DFT code's built-in PBE atom)."}, "check_against_measurements": "On 36 measured main-group bond enthalpies (nearly all to H, halogens or alkyls, and none of them to Ga or In), ωB97M-V is off by a mean of 10 kJ/mol (3.1%), and passes the marks that were set beforehand. Its changes between like molecules are 18% off, and 40 of the 40 clear ones have the right sign. The other methods' mean errors are PBE0-D3(BJ) 4.7% on 39, r²SCAN-D4 5.4% on 39, ωB97M(2) 3.3%, CCSD(T) 3.3% on 38. Cases that the two ωB97M functionals were probably fitted to don't count for those.", "check_of_the_search": "Of 139 random reactions that were searched again, with 2.5 times the effort and other random starts, 0 of 263 species and 2 of 32 saddles came out over 4 kJ/mol lower. The largest fall in a barrier was 41 kJ/mol (13%). The reaction enthalpies moved by a mean of 0.1 kJ/mol (0.04%). That leaves out 1 whose repeat hadn't ended.", "products_less_reactants": {"enthalpy_at_298_K_kJ_per_mol": {"ωB97M-V": 441.2, "PBE0-D3(BJ)": 431.5, "r²SCAN-D4": 444.2, "ωB97M(2)": 440.0, "CCSD(T)": 431.2}, "agreement": "The 5 values agree on its sign. They span 13 kJ/mol, or 3% of ωB97M-V's.", "its_parts_kJ_per_mol": {"ωB97M-V electronic energy": 448.0, "spin–orbit shift": -6.0, "PBE0-D3(BJ) zero-point energy": -5.1, "heating to 298 K": 4.3}, "PBE0-D3(BJ)_entropy_at_298_K_J_per_mol_K": 111, "ωB97M-V_Gibbs_energy_at_1_bar_kJ_per_mol": {"298 K": 408, "500 K": 385, "700 K": 361}, "D3(BJ)_dispersion's_part_of_PBE0's_value_kJ_per_mol": 1.5}, "the_broken_bond_in_PBE0-D3(BJ)": {"ligand": "F", "distances_Å": {"Sb–F": 1.904}, "bond_order": 0.69, "relaxed_force_constant_N_per_m": 382, "ligand's_intrinsic_charge_e": -0.58, "ligand's_Bader_charge_e": -0.71, "electronic_energy_to_part_the_unrelaxed_fragments_kJ_per_mol": 438, "their_relaxation_afterwards_kJ_per_mol": {"the rest": 0, "the ligand": 0}}, "ceilings_on_the_rate": {"method": "A rough ceiling, as no path was searched: the equilibrium constant, times the rate at which the two products would rejoin if every collision of hard spheres 5 Å across did so, and at most kT/h. A barrier to rejoining, a change of spin or the need to line up makes the real rate lower, perhaps by powers of ten. It's the forward rate alone, in the high-pressure limit, so a small molecule at a reactor's pressure can be far slower, and a surface far faster. The rates aren't checked against measurements, and an error of 10 kJ/mol changes one 8-fold at 300 °C. The methods share their entropies, whose error can be tenfold too, and isn't in the spread.", "200 °C": {"log10_of_the_rate_per_s": {"ωB97M-V": -32.9, "PBE0-D3(BJ)": -31.8, "r²SCAN-D4": -33.2, "ωB97M(2)": -32.7, "CCSD(T)": -31.8}, "spread_across_methods_in_powers_of_ten": 1.4, "in_ωB97M-V": {"set_by": "the products' parting", "ΔH_kJ_per_mol": 443, "log10_of_the_prefactor_of_exp(−ΔH/RT)_per_s": 16.1}}, "300 °C": {"log10_of_the_rate_per_s": {"ωB97M-V": -24.4, "PBE0-D3(BJ)": -23.5, "r²SCAN-D4": -24.6, "ωB97M(2)": -24.2, "CCSD(T)": -23.4}, "spread_across_methods_in_powers_of_ten": 1.2, "in_ωB97M-V": {"set_by": "the products' parting", "ΔH_kJ_per_mol": 444, "log10_of_the_prefactor_of_exp(−ΔH/RT)_per_s": 16.1}}, "400 °C": {"log10_of_the_rate_per_s": {"ωB97M-V": -18.4, "PBE0-D3(BJ)": -17.6, "r²SCAN-D4": -18.6, "ωB97M(2)": -18.3, "CCSD(T)": -17.6}, "spread_across_methods_in_powers_of_ten": 1.0, "in_ωB97M-V": {"set_by": "the products' parting", "ΔH_kJ_per_mol": 444, "log10_of_the_prefactor_of_exp(−ΔH/RT)_per_s": 16.1}}}, "species": [{"species": "SbF2", "name": "antimony difluoride", "formula": "F2Sb", "spin": "doublet", "⟨S²⟩_in_ωB97M-V": 0.754, "starts_relaxed": {"by the learned potential": 8, "by DFT, until clearly higher": 3}, "in_PBE0-D3(BJ)": {"bonds_to_the_centre": [{"ligand": "F", "count": 2, "distances_Å": {"Sb–F": 1.904}, "bond_order": 0.69, "relaxed_force_constant_N_per_m": 382, "ligand's_intrinsic_charge_e": -0.58}], "angles_degrees": {"F–Sb–F": [95]}, "centre's_charge_e": {"intrinsic": 1.16, "Bader": 1.43}, "centre's_intrinsic_spin_population": 0.92, "dipole_moment_D": 3.12, "highest_filled_level_eV": -6.34, "orbital_gap_eV": 3.28, "zero_point_energy_kJ_per_mol": 8.8, "entropy_at_298_K_J_per_mol_K": 287, "strongest_harmonic_infrared_bands_[cm⁻¹,km/mol]": [[205, 8], [620, 111], [640, 83]], "atoms_Å": "Sb 0.000 0.000 0.000; F -0.509 -0.327 1.805; F 1.634 -0.969 0.122"}}, {"species": "SbF", "name": "antimony monofluoride", "formula": "FSb", "spin": "triplet", "⟨S²⟩_in_ωB97M-V": 2.004, "spins_tried": ["singlet", "triplet"], "starts_relaxed": {"by the learned potential": 18, "by DFT, until clearly higher": 2}, "in_PBE0-D3(BJ)": {"bonds_to_the_centre": [{"ligand": "F", "count": 1, "distances_Å": {"Sb–F": 1.92}, "bond_order": 0.72, "relaxed_force_constant_N_per_m": 362, "ligand's_intrinsic_charge_e": -0.58}], "centre's_charge_e": {"intrinsic": 0.58, "Bader": 0.71}, "centre's_intrinsic_spin_population": 1.92, "dipole_moment_D": 2.29, "highest_filled_level_eV": -6.44, "orbital_gap_eV": 3.58, "zero_point_energy_kJ_per_mol": 3.7, "entropy_at_298_K_J_per_mol_K": 240, "strongest_harmonic_infrared_bands_[cm⁻¹,km/mol]": [[612, 94]], "atoms_Å": "Sb 0.000 0.000 0.000; F -1.793 -0.517 0.455"}}, {"species": "F", "name": "fluorine atom", "formula": "F", "smiles": "[F]", "spin": "doublet", "⟨S²⟩_in_ωB97M-V": 0.752}], "run_times": ["search over shapes, conformers and spins, with the learned potential OrbMol-v2, 2 runs (2 to 3 atoms): 11 to 12 s each on 4 vCPUs (AMD EPYC).", "PBE0-D3(BJ) relaxations and vibrations, in the DFT code, 3 runs (1 to 3 atoms): 4 to 128 s each on 4 vCPUs (AMD EPYC).", "single points in four functionals, with PBE0's charges and bond orders, in the DFT code, 3 runs (1 to 3 atoms): 3 to 38 s each on 4 vCPUs (AMD EPYC).", "PBE0 single points without and with spin–orbit coupling, in the DFT code, 3 runs (2 to 3 atoms): 3 to 21 s each on 4 vCPUs (AMD EPYC).", "CCSD(T) in a triple-zeta basis, and MP2 in a quadruple-zeta one, in the DFT code, 3 runs (1 to 3 atoms): 4 to 20 s each on 4 vCPUs (AMD EPYC).", "PBE0-D3(BJ) single points of the two unrelaxed fragments, in the DFT code (2 atoms): 7 s on 4 vCPUs (AMD EPYC)."]}